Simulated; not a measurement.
{"formula": "BaMo0.75W0.25O4", "space_group": "I4_1/a", "property": "random alloy", "of": {"alloy": "BaMo1-xWxO4", "x": 0.25}, "method": {"name": "r²SCAN on a special quasirandom cell of 120 atoms, at 0 K and without the entropy of mixing; the gap is HSE06's without spin–orbit coupling, self-consistent on one k-point, plus what a dense mesh adds in the end members, and with degenerate band edges averaged", "program": "The DFT code, and icet 4.0 for the arrangement", "known_error": "In our tests on 35 oxides of early transition metals to which it gave over 4 eV, HSE06's gap was always wider than the measured one, mostly an edge of absorption, by 1.0 eV on average; in 15 alloys, mostly of tetrahedral semiconductors, its bowing was 0.2 eV off on average."}, "notes": ["A point with no name holds a band edge of an end member, and in the alloy may lie on a valley's slope.", "In our tests two codes' mixing energies differed by up to 1.3 meV per atom, which here would be 0.04 eV in the interaction parameter.", "The distances are means over each shared site's 4 nearest atoms.", "The formation energy is relative to bcc Ba, bcc Mo, bcc W and O₂ molecules.", "Coordinates of k are in the reciprocal axes of the conventional cell."], "structure": {"origin_choice": 2, "cell": {"a": 5.624, "c": 12.733}, "sites": [["Ba", "4a", 0, 0.25, 0.125], [{"Mo": 0.75, "W": 0.25}, "4b", 0, 0.25, 0.625], ["O", "16f", 0.122, 0.0183, 0.7028]], "relaxed_in": "r²SCAN", "starting_structure": "one between the relaxed BaMoO4 and BaWO4, both begun in the structure of BaMoO4, which is a measured one from the Crystallography Open Database"}, "values": {"band_gap_eV": 5.64, "band_gap_with_spin_orbit_eV": 5.63, "gap_type": "direct", "valence_top_at": "Γ", "conduction_bottom_at": "Γ", "gaps_to_the_conduction_edge_at_other_points_eV": {"zone-boundary point k = (0, 0, 1)": 5.74, "near k = (0.38, 0.36, 1)": 5.79, "near k = (0.3, 0.06, 1)": 5.85}, "bowing_at_this_x_eV": 0.8, "end_members_gaps_in_this_structure_eV": {"BaMoO4": 5.59, "BaWO4": 6.34}, "mixing_energy_meV_per_atom": 0.1, "interaction_parameter_eV_per_shared_site": 0.002, "formation_energy_eV_per_atom": -2.79, "density_g_per_cm3": 5.27, "volume_Å3_per_atom": 16.78, "volume_above_vegards_law_percent": 0.0, "mean_nearest_neighbour_distances_Å": {"Mo–O": 1.77, "W–O": 1.78}}, "ground_state": {"method": "r²SCAN", "program": "dft", "energy_above_hull_meV_per_atom": 0}, "notes_on_the_results": {"notes": ["The structure is the supercell's average, in BaMoO4's symmetry, and the atoms lie up to 0.02 Å from its sites. A learned potential took the relaxation's first steps, and DFT finished it."]}, "run_times": {"this_property": ["r²SCAN single point, 2 runs (12 atoms): 10 s (4×4×4 k-mesh, spin-polarised) and 10 s (200 k-points) on 4 vCPUs (Intel Xeon).", "r²SCAN relaxation (12 atoms, 4×4×4 k-mesh, 5 steps): 11 s on 4 vCPUs (Intel Xeon).", "r²SCAN single point with band energies, 2 runs (12 atoms, 4×4×4 k-mesh): 8 s (bands at 3 k-points) and 12 s (bands at 44 k-points) on 4 vCPUs (Intel Xeon).", "The learned potential PET-MAD, first guess at the structure, which DFT may not use (12 atoms): 10 s on 4 vCPUs (AMD EPYC).", "r²SCAN single point, 4 runs (12 atoms): from 6 s (4×4×4 k-mesh, spin-polarised) to 10 s (80 k-points) on 4 vCPUs (AMD EPYC), summing to 29 s.", "r²SCAN relaxation (12 atoms, 4×4×4 k-mesh, 5 steps): 8 s on 4 vCPUs (AMD EPYC).", "r²SCAN relaxation (120 atoms, 2×2×2 k-mesh, 4 steps): 2.7 min on 16 vCPUs (Intel Xeon).", "r²SCAN single point with band energies, 4 runs (12 atoms): from 3 s (10 k-points, bands at 4 k-points) to 8 s (4×4×4 k-mesh, bands at 44 k-points) on 4 vCPUs (AMD EPYC), summing to 19 s.", "r²SCAN single point with band energies (120 atoms, 1 k-point, bands at 10 k-points): 45 s on 16 vCPUs (AMD EPYC).", "The learned potential PET-MAD, relaxations of the shaken end members, with the choice of their supercell (120 atoms): 59 s on 4 vCPUs (AMD EPYC).", "HSE06 single point with band energies, 4 runs (12 atoms, bands at 4 k-points): from 7 s (32 k-points) to 19 s (10 k-points) on 16 vCPUs, summing to 45 s.", "icet and the learned potential PET-MAD, search for a special quasirandom structure, and its relaxation to start DFT from (120 atoms): 34 s on 4 vCPUs (AMD EPYC).", "r²SCAN+SOC single point with band energies, 2 runs (12 atoms, 10 k-points, bands at 4 k-points): 8 s each on 4 vCPUs (AMD EPYC).", "r²SCAN+SOC single point with band energies (120 atoms, 1 k-point, bands at 1 k-point): 40 s on 16 vCPUs (AMD EPYC).", "HSE06 single point with unfolded bands (120 atoms, 1 k-point, bands at 4 k-points): 49 min on 16 vCPUs (Intel Xeon).", "Together these used 15 vCPU-hours.", "Its runs, timed or not, include those on its pure end members."]}}